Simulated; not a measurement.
{"series": "The residual resistivity of metals with Zn on sites of the host, about 12 for each 100 of all the crystal's sites", "what_changes": "the host", "about": "These values are gathered from the members' own records, and the series may have further members that aren't given here. A pair of members is compared in the methods that have both. The methods disagree on it if two put it in opposite orders, each by more than any stated margin, and it's otherwise too close to tell if one is within that margin. Signs are counted likewise. A percentage is null where the mean size is within the margin. Agreement between methods doesn't show that they're right.", "quantities": [{"quantity": "the residual resistivity, in µΩ·cm", "methods_and_checks": ["The Kubo–Greenwood formula on plane-wave DFT in VASP, with our own extrapolation from an added scattering rate η to none, in three random supercells of about 200 sites, with their atoms at rest after relaxations by a learned potential and then PBEsol. The cells' scatter leaves a value unsure by several per cent or more, in all the methods alike, so close members' order is unsure. We didn't calculate whether a crystal would hold so much disorder. We compared about 680 of our results with about 3 defects for each 100 sites, in PBEsol, with the dilute limit by another method and program, which they needn't match exactly. In hosts with ample carriers, about 530 defects with no spin gave a median of 0.99 times that limit, with four fifths between 0.78 and 1.22 times, and all between 0.3 and 2.5. Another 70 weak scatterers, whose limit is under 5 µΩ·cm, gave 0.8 to 2.3 times, and 34 that were run with spin 0.2 to 1.9. In semimetals and other hosts with few carriers, 46 gave 0.1 to 3.3 times. That leaves out the cases that we call unresolved and ten whose guests lay in another place, and no larger amount was compared. The functionals share these errors, so their spread is no bound on them. This method narrowly passed its lab check on crystals. r²SCAN (or PBEsol, for three with moments) was off by a factor of 1.32 on average, where our limit for passing is 1.35, against the measured residual resistivities of 21 crystals with 2 to 26% of vacancies or solutes. It gave 0.6 to 1.3 times the measured value, but 3.5 times for one nitride whose perfect crystal is unstable. It put in the right order all ten pairs that differ only in amount, and whose measured values differ by over 20%. None had interstitials or exchanged atoms, and none was of NiAl, TiN, Ru, Mo, Rh or Ir."], "members": [{"member": "Cu (fcc), with 12.0 for each 100 of all its sites", "r²SCAN": 1.9, "PBEsol": 1.9, "LDA": 1.9}, {"member": "Al (fcc), with 12.0 for each 100 of all its sites", "r²SCAN": 2.0, "PBEsol": 1.9, "LDA": 1.9}, {"member": "Ir (fcc), with 12.0 for each 100 of all its sites", "r²SCAN": 50.3, "PBEsol": 48.7, "LDA": 48.2}, {"member": "Mo (bcc), with 12.0 for each 100 of all its sites", "r²SCAN": 69.4, "PBEsol": 67.5, "LDA": 66.6}, {"member": "Rh (fcc), with 12.0 for each 100 of all its sites", "r²SCAN": 37.4, "PBEsol": 37.2, "LDA": 36.9}, {"member": "Ru (hcp), with 12.0 for each 100 of all its sites", "r²SCAN": 64.9, "PBEsol": 64.9, "LDA": 64.1}, {"member": "Ta (bcc), with 12.0 for each 100 of all its sites", "r²SCAN": 60.2, "PBEsol": 57.1, "LDA": 55.6}, {"member": "W (bcc), with 12.0 for each 100 of all its sites", "note": "Spin–orbit coupling, which these values lack, raised the resistivity of a lone defect of their sort by 35% in our other runs.", "r²SCAN": 90.1, "PBEsol": 83.1, "LDA": 79.9}], "agreement": {"margin": 2.0, "all methods": {"on_each_member's_sign": {"agree": 6, "disagree": 0, "too_close_to_tell": 2}, "on_each_pair's_order": {"agree": 27, "disagree": 0, "too_close_to_tell": 1}}, "PBEsol against r²SCAN": {"on_each_member's_sign": {"agree": 6, "disagree": 0, "too_close_to_tell": 2}, "on_each_pair's_order": {"agree": 27, "disagree": 0, "too_close_to_tell": 1}, "mean_difference": -1.74, "mean_absolute_difference_as_percent_of_the_mean_size": 3.7, "mean_absolute_difference_in_changes_between_members_as_percent_of_their_mean_size": 6.8}, "LDA against r²SCAN": {"on_each_member's_sign": {"agree": 6, "disagree": 0, "too_close_to_tell": 2}, "on_each_pair's_order": {"agree": 27, "disagree": 0, "too_close_to_tell": 1}, "mean_difference": -2.64, "mean_absolute_difference_as_percent_of_the_mean_size": 5.6, "mean_absolute_difference_in_changes_between_members_as_percent_of_their_mean_size": 9.8}}}]}